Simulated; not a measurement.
{"formula": "Ca5V3O13", "space_group": "P6_3/m", "property": "refractive index and optical absorption", "method": {"name": "r²SCAN by independent particles, moved to HSE06's gap, without excitons, local fields, phonons or spin–orbit coupling", "program": "dft", "known_error": "We have no test on magnets, and in our tests on 54 other crystals with direct gaps over 1.2 eV, it missed the refractive index measured below the gap by 3% on average."}, "notes": ["In a magnet one shift for all transitions is crude, and those within an ion's own shell, which colour many such crystals, are missing.", "The onsets share the error of HSE06's gap. We have no test on such magnets, and in our tests on 44 magnetic insulators of 3d metals HSE06 missed the measured gap by 0.7 eV on average.", "The remaining notes are on the crystal's structure and ground state.", "Where the moments lie on non-metals, the gap in r²SCAN can be far narrower than a hybrid functional's.", "r²SCAN can choose the wrong magnetic order, or give one to a crystal that really has none."], "structure": {"cell": {"a": 9.858, "c": 6.892}, "sites": [["Ca", "4f", "1/3", "2/3", 0.0026], ["Ca", "6h", 0.2527, 0.0123, 0.25], ["V", "6h", 0.4032, 0.3728, 0.25], ["O", "2a", 0, 0, 0.25], ["O", "6h", 0.1655, 0.6657, 0.25], ["O", "6h", 0.5312, 0.1365, 0.25], ["O", "12i", 0.0885, 0.3392, 0.5548]], "relaxed_in": "r²SCAN", "starting_structure": "a calculated one from the Alexandria database"}, "values": {"refractive_index_at_long_wavelengths": 1.88, "electronic_permittivity": 3.53, "refractive_index_at_589_nm": 1.92, "refractive_index_at_589_nm_by_polarisation": {"across c": 1.93, "along c": 1.9}, "birefringence_at_long_wavelengths": 0.021, "birefringence_at_589_nm": 0.026, "abbe_number": 31, "onset_of_direct_absorption_at_1_per_μm_eV": 3.46, "onset_above_band_gap_eV": 0.05, "onset_of_direct_absorption_at_10_per_μm_eV": 5.92, "direct_absorption_at_589_nm_per_μm": 0, "efficiency_of_an_ideal_solar_cell_0.5_μm_thick_by_direct_absorption_percent": 1.1}, "ground_state": {"method": "r²SCAN", "program": "dft", "energy_above_hull_meV_per_atom": 9, "magnetic_order": "antiferromagnetic"}, "notes_on_the_results": {"notes": ["Every transition is moved up by 1.51 eV, which makes the least direct gap 3.43 eV, as in HSE06. That is also its band gap, to within 0.02 eV.", "The transition across r²SCAN's least direct gap, at H, is weak: its Kane energy 2|p|²/m is 0.02 eV, as a mean over polarisations (0.02 across c and 0.00 along c). That is summed over the 2 transitions within about 0.03 eV of the lowest. The first transition at that point whose mean Kane energy is 1 eV or more lies 2.50 eV higher.", "Some polarisation reaches 1 per μm at 3.45 eV, and at 4.04 eV all of them do, a spread of 0.59 eV. By axis, it is first reached at 3.45 eV across c and 4.04 eV along c. In between, the strongest absorption falls back to 1.2 per μm, at 3.56 eV.", "Up to 10 eV, the mean ε₂, smoothed, has peaks of 0.21 at 4.1 eV, 4.8 at 6.3 eV and 5.7 at 9.4 eV."]}, "run_times": {"this_property": ["HSE06 single point with band energies (42 atoms, 3×3×3 k-mesh, bands at 4 k-points, spin-polarised): 2.7 min on 32 vCPUs (AMD EPYC).", "r²SCAN single point with independent-particle optics, 2 runs (42 atoms, 96 k-points, spin-polarised): 1.8 min (1 k-point for the optics, 139 empty bands) and 45 min (204 empty bands) on 16 vCPUs (AMD EPYC).", "Together these used 14 vCPU-hours."]}}